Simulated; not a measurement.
{"formula": "Sr3AlAs3", "space_group": "Cmce", "property": "point defect", "of": {"defect": "interstitial Al"}, "method": {"name": "HSE06 supercell at one k-point, with the atoms held where r²SCAN+rVV10 left them after a search in PBEsol, and corrected for its size", "program": "VASP 6.6.1, with our DFT code for the band gap and the permittivities, and pydefect 0.10.1 for the correction"}, "notes": ["Charges from +3 to +1 were calculated, in a supercell of 56 atoms whose images lie 10.1 Å apart. There, at one mean-value k-point, away from Γ, VASP relaxed eight defect structures with PBEsol, and then, with r²SCAN+rVV10, the best at each charge that the defect held. A relaxation stops, often at its first step in the second functional, once it is predicted to gain under 4 meV more in the first or 8 meV in the second, and that gain is counted. One that runs out of steps may have up to 50 meV left. The size correction (after Kumagai and Oba) uses a static permittivity of 14.7 to 16.5 by axis.", "Only its likeliest places were calculated, so a lower one may have been missed. Only the nearest neighbours are listed, so longer bonds may be left out.", "The remaining notes are on the crystal's structure and ground state.", "The gap in r²SCAN+rVV10 is typically 20 to 30% too narrow, by our tests."], "caution": "The crystal's structure or ground state is in some doubt; see the notes after the results.", "values": {"host_band_gap_eV": 1.58, "stable_charges": null, "transition_levels": [{"charges": "+3/+1", "above_valence_band_eV": null, "below_conduction_band_eV": null}, {"charges": "+1/0", "above_valence_band_eV": null, "below_conduction_band_eV": null}]}, "structure": {"cell": {"a": 19.129, "b": 6.564, "c": 12.688}, "sites": [["Sr", "8f", 0, 0.174, 0.1512], ["Sr", "16g", 0.1769, 0.1877, 0.8687], ["Al", "8d", 0.4153, 0, 0], ["As", "8f", 0, 0.2096, 0.3976], ["As", "16g", 0.1586, 0.2042, 0.6201]], "relaxed_in": "r²SCAN+rVV10", "starting_structure": "a measured one from the Crystallography Open Database"}, "ground_state": {"method": "r²SCAN+rVV10", "program": "our DFT code", "energy_above_hull_meV_per_atom": 0, "magnetic_order": "none"}, "notes_on_the_results": {"notes": ["VASP then ran HSE06 on two of the defect's structures and on the perfect cell, with the atoms held. Those are the states that were stable in r²SCAN or might become so, and the hybrid hasn't tested any other charge. The valence-band top is the perfect cell's highest level, moved by r²SCAN's step from its k-point to the true top, and the gap of 1.6 eV is HSE06's by our DFT code.", "The study in r²SCAN has these doubts. Whether a charge more negative than +2 is stable isn't known, since that turns on an energy that this method can't give. The hybrid ran only on its structures, so a level beside a charge of 0 isn't settled here either.", "As the Fermi level rises through the gap, the defect's charge seems to go from +3 to +1, then 0. (+3/+1) isn't settled: at a charge of +2, the search for a trapped electron found only one that has at most a quarter of its orbital on any one atom, and whose depth this method can't give. Such a carrier can still be a small polaron that one atom shares with its neighbours. By r²SCAN or r²SCAN+rVV10, with the self-interaction taken out, most that we examined had over two thirds of their orbital on seven atoms. Whatever that state's energy, the charges +3 and +1 cross 0.99 eV above the valence-band top and 0.59 eV below the conduction-band bottom. The charge of +1 may not be stable at all, since the state at a charge of +2 may lie lower. (+1/0) isn't settled: at a charge of 0, its electron might trap itself in so polar a crystal, and no distortion that would trap it was calculated. It isn't known whether the defect can turn negative.", "Counting from the valence-band top, the study from r²SCAN+rVV10's energies, in the same gap, has (+3/+1) unsettled at 0.94 eV; (+1/0) not settled. Not all of that study's levels are settled.", "At a charge of +3, it has 4 As at 2.50 to 2.56 Å. At a charge of +1, it has 3 As at 2.47 to 2.64 Å, 1 Sr at 2.87 Å and 1 Al at 3.01 Å.", "The remaining notes are on the crystal's structure and ground state.", "Learned potentials relaxed some other structures of this formula and put them higher, and DFT didn't calculate them, so one may still be lower."], "on_the_method": {"known_error": "This sort of defect wasn't checked systematically, but donors' levels deeper than 0.1 eV were 0.3 eV from measured ones on average, and anion vacancies' 0.5 eV."}}, "run_times": {"this_property": ["Our DFT code, r²SCAN single point (28 atoms, 12 k-points): 18 s on 4 vCPUs (AMD EPYC).", "Our DFT code, r²SCAN single point (28 atoms, 48 k-points): 16 s on 16 vCPUs (AMD EPYC).", "Our DFT code, r²SCAN single point with band energies (28 atoms, 12 k-points, bands at 31 k-points): 17 s on 16 vCPUs (AMD EPYC).", "Our DFT code, r²SCAN single point with band energies (28 atoms, 12 k-points, bands at 4 k-points): 22 s on 4 vCPUs (AMD EPYC).", "Our DFT code, HSE06 single point (28 atoms, 12 k-points): 2.5 min on 32 vCPUs (AMD EPYC).", "Our DFT code, r²SCAN single point with band energies (28 atoms, 45 k-points, bands at 4 k-points): 46 s on 4 vCPUs (Intel Xeon 6975P-C).", "Our DFT code, r²SCAN DFPT Γ-point phonons, permittivity and Born charges with their ground state (28 atoms, 45 k-points, further k-points of its own for the field's response): 18 min on 16 vCPUs (AMD EPYC).", "pydefect, finite-size charge corrections, 19 runs: 2 to 4 s each on 4 vCPUs, summing to 47 s.", "Its runs, timed or not, include those on the perfect crystal, and the semilocal search for the defect's structures."]}}